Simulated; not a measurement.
{"formula": "Rb2PdCl4", "space_group": "P4/mmm", "property": "spin–orbit splittings at the band edges", "method": {"name": "r²SCAN with spin–orbit coupling", "program": "dft", "known_error": "In our tests on 11 semiconductors with no atom heavier than tellurium, r²SCAN's split-off energies were typically 5% under the measured ones (in Carrier and Wei, arXiv:cond-mat/0403409), while its gaps are usually too narrow, and its spin splittings have had only one test against measurement (Sakano et al., arXiv:1205.3005)."}, "notes": ["The bands, and so the gap, were made self-consistent with spin–orbit coupling, with no atom moved.", "The crystal has an inversion, which with time reversal keeps every level twofold, so no band's spins are split.", "The remaining notes are on the crystal's structure and ground state.", "In our tests on compounds of Rh, Ir, Pd, Pt or Au with oxygen or a halogen, the gap in r²SCAN+rVV10 was typically 30 to 50% narrower than HSE06's, which may itself be too wide."], "values": {"r²SCAN_gap_without_the_coupling_eV": 1.87, "r²SCAN_gap_with_the_coupling_eV": 1.79, "valence_top_at": "M", "conduction_bottom_at": "M", "valence_spin_splitting_meV": 0, "valence_spin_splitting_coefficient_α_eV_Å": 0, "conduction_spin_splitting_meV": 0, "conduction_spin_splitting_coefficient_α_eV_Å": 0}, "structure": {"cell": {"a": 7.179, "c": 4.258}, "sites": [["Rb", "2e", 0, 0.5, 0.5], ["Pd", "1a", 0, 0, 0], ["Cl", "4j", 0.2284, 0.2284, 0]], "relaxed_in": "r²SCAN+rVV10", "starting_structure": "a calculated one from the Materials Project"}, "ground_state": {"method": "r²SCAN+rVV10", "program": "dft", "energy_above_hull_meV_per_atom": 0, "magnetic_order": "none"}, "notes_on_the_results": {"notes": ["Without the coupling, the valence edge at A has three levels within 285 meV. With it, the second pair of levels there lies 221 meV lower than the first, and the third 471 meV lower. The closest fit to one threefold level has a split-off energy of 300 meV. That doesn't count as a value, since without the coupling another level lies only 37 meV beyond them, and may be among those pairs.", "Without the coupling, the conduction edge isn't a threefold level that lies clear of the other bands, so it gets no split-off energy."]}, "run_times": {"this_property": ["r²SCAN single point, 2 runs (7 atoms): 5 s (48 k-points) and 7 s (180 k-points) on 4 vCPUs (AMD EPYC).", "r²SCAN single point with band energies, 2 runs (7 atoms, 48 k-points): 6 s (bands at 13 k-points) and 9 s (bands at 48 k-points) on 4 vCPUs (AMD EPYC).", "r²SCAN+SOC single point with band energies (7 atoms, 48 k-points, with a search for the band edges over many further k-points): 6 s on 16 vCPUs (AMD EPYC).", "Together these used 3.4 vCPU-minutes."]}}